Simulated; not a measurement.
{"formula": "RbPtH2Cl8", "space_group": "P-1", "property": "effective masses", "method": {"name": "r²SCAN+rVV10 without spin–orbit coupling or phonons, as the bare bands' conductivity masses, averaged over each edge's carriers at 300 K", "program": "Our DFT code and BoltzTraP2 26.3.1"}, "notes": ["A carrier's mass is the harmonic mean over directions.", "The distance to the next band is the least at one k-point, among the states within 0.1 eV of the edge.", "A density-of-states mass is that of one band with both spins which would hold as many carriers.", "Spin–orbit coupling on its heavy atoms can change the masses markedly.", "The moments are held in their order, which a real crystal may have lost at 300 K. Another order, even of nearly the same energy, can halve or double a heavy mass.", "Values are capped at 50 mₑ. A heavier mass is only rough, and the interpolation's noise can make it far too light.", "Coordinates of k are in the reciprocal axes of the conventional cell.", "The remaining notes are on the crystal's structure and ground state.", "Where the moments lie on non-metals, the gap in r²SCAN+rVV10 can be far narrower than a hybrid functional's.", "r²SCAN+rVV10 can choose the wrong magnetic order, or give one to a crystal that really has none."], "caution": "Some of these results are doubtful; see the notes after them.", "structure": {"cell": {"a": 5.992, "b": 6.012, "c": 8.8, "alpha": 79.65, "beta": 84.28, "gamma": 65.71}, "sites": [["Rb", "1a", 0, 0, 0], ["Pt", "1b", 0, 0, 0.5], ["H", "2i", 0.1858, 0.3114, 0.1782], ["Cl", "2i", 0.1353, 0.6778, 0.705], ["Cl", "2i", 0.2773, 0.7473, 0.3338], ["Cl", "2i", 0.2762, 0.1478, 0.5584], ["Cl", "2i", 0.3377, 0.3243, 0.0604]], "relaxed_in": "r²SCAN+rVV10", "starting_structure": "a calculated one from the Alexandria database"}, "values": {"electron_mass_mₑ": 4.1, "electron_masses_by_direction_mₑ": {"at 6° from a": 1.5, "at 14° from the normal to the ac plane": 16, "at 4° from the normal to the ab plane": "over 50"}, "electron_density_of_states_mass_mₑ": 3.8, "effective_density_of_conduction_states_at_300_K_per_cm3": 1.8e+20, "conduction_bottom_at": "zone-boundary point k = (0, 0.5, 0.5)", "distance_to_the_next_conduction_band_of_its_spin_eV": 1.86, "distance_to_the_conduction_bottom_of_the_other_spin_eV": 1.81, "hole_mass_mₑ": 4.5, "hole_masses_by_direction_mₑ": {"at 14° from the normal to the ac plane": 3.0, "at 18° from [101]": 5.2, "at 14° from [10−1]": 6.8}, "hole_density_of_states_mass_mₑ": 6.4, "effective_density_of_valence_states_at_300_K_per_cm3": 4e+20, "valence_top_at": "zone-boundary point k = (0.5, 0.5, 0.5)", "distance_to_the_next_valence_band_of_its_spin_eV": 0.0, "distance_to_the_valence_top_of_the_other_spin_eV": 0.01}, "ground_state": {"method": "r²SCAN+rVV10", "program": "our DFT code", "energy_above_hull_meV_per_atom": 72, "magnetic_order": "ferromagnetic", "kind_of_order_is_decided_in_this_method": false}, "repeats": [{"of": "a calculation of effective masses", "report": ["Carrier masses, on the structure that our DFT code relaxed, by BoltzTraP2 on VASP's bands in r²SCAN+rVV10 without spin–orbit coupling, whose gap is 0.47 eV. They are averaged over the carriers in all of a band edge's valleys at 300 K, with one relaxation time. Below, k is in the reciprocal axes of the conventional cell.", "Electrons, whose edge lies at the zone-boundary point k = (0, 0.5, 0.5): 1.52 mₑ at 6° from a, 15.7 at 14° from the normal to the ac plane and 230 at 3° from the normal to the ab plane, with a harmonic mean of 4.13. Their density-of-states mass, that of one band with both spins which would hold as many carriers as all their valleys do, is 3.79 mₑ. At the edge's own wavevector, the next band of its spin lies 1.95 eV higher. Among the states within 0.1 eV of the edge, that vertical distance falls to about 1.86 eV. The other spin's edge lies about 1.80 eV higher.", "Holes, whose edge lies at the zone-boundary point k = (0.5, 0.5, 0.5): 3.06 mₑ at 15° from the normal to the ac plane, 5.10 at 6° from [101] and 6.81 at 14° from [11−1], with a harmonic mean of 4.48. Their band comes within 0.02 eV of that edge at the zone-boundary point k = (0, 0.5, 0.5), where the gap counts as direct. Their density-of-states mass, that of one band with both spins which would hold as many carriers as all their valleys do, is 7.39 mₑ. At the edge's own wavevector, the next band of its spin lies 0.25 eV lower. Among the states within 0.1 eV of the edge, that vertical distance falls to zero. The other spin's edge lies at about the same level.", "A mass over 50 mₑ is only rough, and the interpolation's noise can make it far too light.", "Each run chooses its own uniform k-mesh, which here has 196 points, so part of any difference from another run may be the mesh's."], "run_times": {"this_calculation": ["BoltzTraP2, band interpolation and Boltzmann transport (12 atoms, 10 bands, 637 irreducible k-points): 14 s on 4 vCPUs (Intel Xeon)."]}}], "notes_on_the_results": {"notes": ["Electrons, whose edge lies at the zone-boundary point k = (0, 0.5, 0.5): 1.50 mₑ at 6° from a, 15.8 at 14° from the normal to the ac plane and 220 at 4° from the normal to the ab plane, with a harmonic mean of 4.09. Their density-of-states mass, that of one band with both spins which would hold as many carriers as all their valleys do, is 3.76 mₑ. At the edge's own wavevector, the next band of its spin lies 1.95 eV higher. Among the states within 0.1 eV of the edge, that vertical distance falls to about 1.86 eV. The other spin's edge lies about 1.81 eV higher.", "HSE06 puts the valence top near k = (−0.25, 0.25, 0.5), so the holes' masses may differ from these.", "The gap of these bands, 0.45 eV, is well under HSE06's, 1.30, so their edges may be other states than the real ones, or have other shapes.", "The remaining notes are on the crystal's structure and ground state.", "The crystal's strongest bonds, judged by their lengths, formed layers before its relaxation, and now form a three-dimensional network.", "Started from a learned potential's guess instead, DFT relaxes the crystal into another form, with space group P-1 and 22.75 Å³ per atom, which is 15 meV per atom lower, and which the energy above the hull doesn't count.", "The magnetic order is undecided, since the lowest states are too close to rank with confidence."], "on_the_method": {"known_error": "We have no test on magnets or on bands as narrow as its electrons' and holes', whose masses depend strongly on the functional, and whose real carriers often hop as small polarons."}}, "run_times": {"this_property": ["Our DFT code, r²SCAN+rVV10 single point with band energies, 5 runs (12 atoms, 144 k-points, spin-polarised): from 25 s (bands at 99 k-points) to 61 s (bands at 301 k-points) on 16 vCPUs (Intel Xeon), summing to 3.5 min.", "BoltzTraP2, band interpolation and Boltzmann transport (12 atoms, 9 bands, 636 irreducible k-points): 17 s on 4 vCPUs (Intel Xeon).", "Together these used 57 vCPU-minutes."]}}